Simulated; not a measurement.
{"formula": "Ba2Ir3ZnSn4", "space_group": "P-4m2", "property": "orbital make-up of the electronic states", "method": {"name": "r²SCAN, with Löwdin's projections of the states", "program": "our DFT code", "known_error": "In our tests on 61 crystals, our DFT code and VASP agreed within 0.05 eV on a centre and 1 point on a share nine times in ten, but another choice of orbitals often changes a share by 10 to 60% of itself, and typically moves a centre by 0.1 eV, or by 0.3 for an early metal's d and 0.7 for a metal's p."}, "notes": ["Our DFT code projects the states on free atoms' orbitals, made orthogonal by Löwdin's method, and our own script averages over energy, so counts and shares are approximate.", "A shell's centre is the mean energy of the middle 80% of its filled states, over all its element's atoms, and its marks are the means around their 10% and 90% points. Its count includes its share of the bonds, so a formally empty shell has one too.", "In our tests against measurement (in arXiv:1505.05245 and arXiv:2007.11150), r²SCAN put the d states of Zn and Cd 1.6 to 3.2 eV too high.", "Energies are from the Fermi level, and states are counted down to −12 eV, or −17 for Ba 5p, Zn 3d, Sn 5s and Sn 5p. A shell may have gaps between its marks, so its centre is a mean and needn't be a level. Weight in a distant band can pull a mark far out, and the centre too.", "Densities of states are of both spins, and are converged to about 5%, except beside narrow peaks and in dips. Those at the Fermi level are averaged over about 0.1 eV, so beside a steep edge they take in its tail.", "The rest of the states lies in shells that aren't named, such as most elements' outer s, or in no orbital, as between the atoms. Most metals' empty p shells aren't projected on, so their neighbours' counts and shares take in part of that weight.", "The empty d shell of Ba is projected on for the shares, and not for the counts.", "The d shell of Ba is wide enough to take in part of the neighbours' states, so its weight at the Fermi level can be too high.", "These states are calculated without spin–orbit coupling, which would split Ba 5p, Ir 5d and Sn 5p."], "structure": {"cell": {"a": 4.699, "c": 10.793}, "sites": [["Ba", "2g", 0, 0.5, 0.2453], ["Ir", "1a", 0, 0, 0], ["Ir", "2g", 0, 0.5, 0.6233], ["Zn", "1b", 0.5, 0.5, 0], ["Sn", "1c", 0.5, 0.5, 0.5], ["Sn", "1d", 0, 0, 0.5], ["Sn", "2g", 0, 0.5, 0.8718]], "relaxed_in": "r²SCAN", "starting_structure": "a calculated one from the Alexandria database"}, "values": {"filled_shells": {"Ba 5p": {"electrons_per_atom": 6.0, "centre_eV": -13.29, "lower_mark_eV": -13.4, "upper_mark_eV": -12.3}, "Ir 5d": {"electrons_per_atom": 8.3, "centre_eV": -2.18, "lower_mark_eV": -3.9, "upper_mark_eV": -0.8}, "Zn 3d": {"electrons_per_atom": 10.0, "centre_eV": -7.63, "lower_mark_eV": -8.1, "upper_mark_eV": -7.2}, "Sn 5s": {"electrons_per_atom": 1.5, "centre_eV": -7.65, "lower_mark_eV": -9.3, "upper_mark_eV": -3.0}, "Sn 5p": {"electrons_per_atom": 3.0, "centre_eV": -3.03, "lower_mark_eV": -6.5, "upper_mark_eV": -0.5}}, "states_at_the_fermi_level_per_eV_per_atom": 0.69, "mean_states_per_eV_per_atom_in_ranges_from_the_fermi_level": {"−1.5 to 0 eV": 0.68, "−0.3 to 0 eV": 0.65, "0 to 0.3 eV": 0.67, "0 to 1.5 eV": 0.46}, "shares_at_the_fermi_level_percent": {"Ir 5d": 35, "Sn 5p": 33, "Ba 5d": 19, "Sn 5s": 3, "the rest": 9}, "states_at_the_fermi_level_per_eV_per_atom_of_its_element": {"Ba 5d": 0.65, "Ir 5d": 0.82, "Zn 3d": 0.014, "Sn 5s": 0.055, "Sn 5p": 0.58}}, "ground_state": {"method": "r²SCAN", "program": "our DFT code", "energy_above_hull_meV_per_atom": 93, "magnetic_order": "none"}, "notes_on_the_results": {"notes": ["Within 1.5 eV of the Fermi level the density of states, per eV and atom and averaged over about 0.1 eV, is highest (0.97) at −1.45 eV. Within 1.5 eV of the Fermi level it is lowest (0.36) at the upper end of that range."]}, "run_times": {"this_property": ["Our DFT code, r²SCAN single point with density of states, 2 runs (10 atoms, 256 k-points, 1,176-point k-mesh for the density of states): 33 to 42 s each on 16 vCPUs (AMD EPYC).", "Of these, the runs added for the analysis of the shells (methods run: r²SCAN) used 8.8 vCPU-minutes.", "Of these, the runs added for the analysis of the Fermi level (methods run: r²SCAN) used 11 vCPU-minutes.", "A calculation may also rest on runs that weren't added for it."]}}